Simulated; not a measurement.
{"formula": "Ca2CuO3", "space_group": "Immm", "property": "lattice thermal conductivity", "of": {"temperature_K": 600}, "method": {"name": "the phonons' Boltzmann equation with three-phonon, four-phonon and isotope scattering but none by spins, and wave-like tunnelling between branches, on forces from r²SCAN", "program": "The DFT code, phono3py 4.13 and FourPhonon 1.3, with our own scripts for the force constants"}, "notes": ["The conductivity is a mean over directions, for the perfect lattice as it is at 0 K, whether or not that survives to this temperature.", "The force constants were fitted to the forces in 76 randomly displaced supercells, with Born charges found by perturbation theory with PBEsol+U, on the crystal as relaxed in that.", "The strongest bonds set the cubic forces' share, which says little of a loosely held atom.", "The carriers' medians are weighted by the heat that each mode carries, and that of the free path needn't be the product of the other two. These medians follow whichever modes still carry the heat, so more scattering can raise them.", "Branches are counted from the lowest at each wavevector.", "The phonons' mesh has 1,950 wavevectors, and a listed mode's share of the heat is that of all its equivalent wavevectors together. The modes nearest Γ also stand for the longer waves that the mesh misses, so their shares, and those of the lowest frequencies, depend on the mesh.", "Tunnelling between branches is in the conductivity, and is left out of the shares of the heat and of the medians. Tunnelling isn't calculated again for any figure in grains, with one isotope or without four-phonon scattering.", "The grains' walls are taken to scatter every phonon.", "The heat capacity and the diffusivity too are the vibrations' alone.", "Wavevectors q are in the reciprocal axes of the conventional cell.", "The remaining notes are on the crystal's structure and ground state.", "r²SCAN can choose the wrong magnetic order, or give one to a crystal that really has none."], "caution": "Some of these results are doubtful; see the notes after them.", "values": {"conductivity_W_per_m_K": 4.8, "conductivity_by_axis_W_per_m_K": {"a": 4.2, "b": 5.6, "c": 4.7}, "isotopically_pure_conductivity_W_per_m_K": 4.9, "conductivity_in_100_nm_grains_W_per_m_K": 4.0, "lattice_thermal_diffusivity_mm2_per_s": 1.5, "isochoric_heat_capacity_MJ_per_m3_K": 3.17, "heat_carriers": {"median_free_path_nm": 8.1, "median_speed_km_per_s": 3.8, "median_lifetime_ps": 2.0, "percent_of_heat_capacity_that_carries_half_the_heat": 1.7}, "frequency_below_which_heat_is_carried_cm-1": {"50%": 112, "90%": 292}, "percent_of_heat_by_frequency_cm-1": {"0 to 50": 18, "50 to 100": 24, "100 to 150": 23, "150 to 200": 12, "200 to 250": 7, "250 to 300": 6, "300 to 350": 3, "350 to 400": 1, "400 to 450": 1, "over 450": 4}, "percent_of_heat_by_branch": {"1": 14, "2": 31, "3": 25, "4": 3, "5": 5, "6": 2, "7 to 18": 19}, "modes_that_carry_the_most_heat": [{"branch": 2, "at": "q = (0, 0, 1/5)", "equivalent_wavevectors": 2, "frequency_cm-1": 28, "speed_km_per_s": 5.0, "lifetime_ps": 94, "percent_of_heat": 4.7}, {"branch": 2, "at": "q = (0, 1/13, 0)", "equivalent_wavevectors": 2, "frequency_cm-1": 35, "speed_km_per_s": 5.1, "lifetime_ps": 48, "percent_of_heat": 3.3}, {"branch": 3, "at": "q = (0, 1/13, 1/5)", "equivalent_wavevectors": 4, "frequency_cm-1": 74, "speed_km_per_s": 8.3, "lifetime_ps": 9.1, "percent_of_heat": 2.7}, {"branch": 3, "at": "q = (1/15, 1/13, 1/5)", "equivalent_wavevectors": 8, "frequency_cm-1": 79, "speed_km_per_s": 7.6, "lifetime_ps": 4.3, "percent_of_heat": 1.9}, {"branch": 3, "at": "q = (1/15, 0, 0)", "equivalent_wavevectors": 2, "frequency_cm-1": 45, "speed_km_per_s": 6.3, "lifetime_ps": 12, "percent_of_heat": 1.3}, {"branch": 3, "at": "q = (0, 1/13, 0)", "equivalent_wavevectors": 2, "frequency_cm-1": 54, "speed_km_per_s": 7.9, "lifetime_ps": 7.5, "percent_of_heat": 1.3}, {"branch": 3, "at": "q = (0, 0, 1/5)", "equivalent_wavevectors": 2, "frequency_cm-1": 44, "speed_km_per_s": 7.9, "lifetime_ps": 9.9, "percent_of_heat": 1.2}, {"branch": 2, "at": "q = (1/15, 1/13, 1/5)", "equivalent_wavevectors": 8, "frequency_cm-1": 50, "speed_km_per_s": 4.7, "lifetime_ps": 7.0, "percent_of_heat": 1.2}], "heat_capacity_weighted_anharmonic_linewidth_percent_of_frequency": 4.7, "cubic_forces_at_classical_thermal_displacements_percent_of_harmonic": 23, "four_phonon_percent_of_heat_carrying_phonons_scattering": 15, "tunnelling_percent_of_conductivity": 11}, "structure": {"cell": {"a": 3.248, "b": 3.774, "c": 12.141}, "sites": [["Ca", "4i", 0, 0, 0.3504], ["Cu", "2a", 0, 0, 0], ["O", "2d", 0.5, 0, 0.5], ["O", "4i", 0, 0, 0.1604]], "relaxed_in": "r²SCAN", "starting_structure": "a measured one from the Crystallography Open Database"}, "ground_state": {"method": "r²SCAN", "program": "dft", "energy_above_hull_meV_per_atom": 0, "magnetic_order": "antiferromagnetic"}, "notes_on_the_results": {"notes": ["The forces are those of its antiferromagnetic order at 0 K. Its spins then have less symmetry than the crystal, so the fit averages the force constants over their domains, and misses the harmonic forces by 1.1%. Heat that the spins carry is left out, and so is their scattering of phonons. In our test at 300 K, MnF₂, MnO and MnTe, and NiO and Fe₂O₃ with a U, came out at 0.7 to 1.4 times their measured conductivities, but Cr₂O₃ at 3.4 times.", "The conductivity would be 19% higher without four-phonon scattering, and 1% lower in the relaxation-time approximation.", "Our own correction for the longest sound waves, which phono3py's mesh samples poorly, gives 8% of the conductivity.", "At 600 K its phonons are strongly damped. Heat then also shifts their frequencies, which is left out, and can change the value by a third or more.", "A separate calculation of its harmonic spectrum, by frozen waves, found no imaginary mode at its own wavevectors.", "The remaining notes are on the crystal's structure and ground state.", "Without a U, the gap in r²SCAN of a compound with moments on an open d shell can be several times too narrow."], "on_the_method": {"known_error": "In our test of r²SCAN near 300 K on 7 crystals with such strongly damped phonons, it was typically a factor of 1.4 from the measured value, and mostly too low. None of those was a metal or a magnet, or held hydrogen."}}, "run_times": {"this_property": ["Drawing of randomly displaced supercells: 1 s on 4 vCPUs (AMD EPYC).", "r²SCAN single point, 80 runs (spin-polarised): from 25 s (36 atoms, 12 k-points) to 3.2 min (60 atoms, 16 k-points) on 16 vCPUs, summing to 95 min.", "PBEsol+U single point, 4 runs (12 atoms, spin-polarised): from 7 s to 25 s (both of those: 60 k-points) on 4 vCPUs, summing to 52 s.", "PBEsol+U single point (12 atoms, 288 k-points, spin-polarised): 18 s on 16 vCPUs (AMD EPYC).", "PBEsol+U search for the lowest filling of the orbitals, 2 runs (12 atoms, 20 k-points, spin-polarised, light settings): 2 to 3 s each on 4 vCPUs (AMD EPYC).", "PBEsol+U relaxation (12 atoms, 60 k-points, spin-polarised, 6 steps): 87 s on 4 vCPUs (Intel Xeon).", "PBEsol+U single point with band energies, 3 runs (12 atoms, 288 k-points, spin-polarised): from 6 s (bands at 9 k-points) to 38 s (bands at 151 k-points) on 16 vCPUs, summing to 51 s.", "PBEsol+U DFPT permittivity and Born charges with their ground state (12 atoms, 108 k-points, 432-point k-mesh for the field's response in a reduced basis, spin-polarised): 2.0 min on 16 vCPUs (AMD EPYC).", "phono3py and FourPhonon, phonon Boltzmann transport with three-phonon scattering and randomly sampled four-phonon processes, after a fit of force constants to given forces (6 atoms, 1,950 three-phonon q-points): 3.5 min on 16 vCPUs (Intel Xeon).", "Together these used 27 vCPU-hours."]}}